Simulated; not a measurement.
{"formula": "Ag3NSeO3", "space_group": "R3c", "property": "point defect", "of": {"defect": "S on N's site"}, "method": {"name": "HSE06 supercell at one k-point, with the atoms held where r²SCAN left them after a search in PBEsol, and corrected for its size", "program": "VASP 6.6.1, with our DFT code for the band gap and the permittivities, and pydefect 0.10.1 for the correction", "known_error": "Twenty donors' levels were 0.13 eV from measured ones on average, but the eight deeper than 0.1 eV were 0.3 off and the worst 1.2."}, "notes": ["Charges from +1 to −1 were calculated, in a supercell of 64 atoms whose images lie 10.5 Å apart. There, at one mean-value k-point, away from Γ, VASP relaxed twelve defect structures with PBEsol, and then, with r²SCAN, the best at each charge that the defect held. A relaxation stops, often at its first step in the second functional, once it is predicted to gain under 4 meV more in the first or 8 meV in the second, and that gain is counted. One that runs out of steps may have up to 50 meV left. The size correction (after Kumagai and Oba) uses a static permittivity of 8.1 to 10.6 by axis.", "Only the nearest neighbours are listed, so longer bonds may be left out.", "The remaining notes are on the crystal's structure and ground state.", "r²SCAN puts Cu's and Ag's filled d levels too high, so such a compound's gap is typically 0.8 to 1.5 eV too narrow, and can close."], "caution": "Some of these results are doubtful; see the notes after them.", "structure": {"cell": {"a": 8.462, "c": 11.555}, "sites": [["Ag", "18b", 0.0609, 0.2614, 0], ["N", "6a", 0, 0, 0.068], ["Se", "6a", 0, 0, 0.2174], ["O", "18b", 0.0733, 0.2086, 0.2726]], "relaxed_in": "r²SCAN", "starting_structure": "a measured one from the Crystallography Open Database"}, "values": {"host_band_gap_eV": 1.85, "stable_charges": [1, 0, -1], "transition_levels": [{"charges": "+1/0", "above_valence_band_eV": 1.13, "below_conduction_band_eV": 0.73}, {"charges": "0/-1", "above_valence_band_eV": 1.3, "below_conduction_band_eV": 0.56}]}, "ground_state": {"method": "r²SCAN", "program": "our DFT code", "energy_above_hull_meV_per_atom": 327, "magnetic_order": "none"}, "notes_on_the_results": {"notes": ["VASP then ran HSE06 on three of the defect's structures and on the perfect cell, with the atoms held. Those are the states that were stable in r²SCAN or might become so, and the hybrid hasn't tested any other charge. The valence-band top is the perfect cell's highest level, moved by r²SCAN's step from its k-point to the true top, and the gap of 1.9 eV is HSE06's by our DFT code.", "As the Fermi level rises through the gap, the defect's charge goes from +1 to 0, then −1. (+1/0) lies 1.13 eV above the valence-band top and 0.73 eV below the conduction-band bottom. (0/−1) lies 1.30 eV above the valence-band top and 0.56 eV below the conduction-band bottom.", "Counting from the valence-band top, the study from r²SCAN's energies, in the same gap, has (+1/0) at 0.95 eV; (0/−1) at 1.34 eV.", "At a charge of +1, it has 1 Se at 2.22 Å and 3 Ag at 2.37 Å, where N had 1 Se at 1.73 Å and 3 Ag at 2.15 Å. At a charge of 0, with one unpaired electron and 52% of the atoms' spin on one S, it has 3 Ag at 2.32 Å and 1 Se at 2.69 Å, where N had 1 Se at 1.73 Å and 3 Ag at 2.15 Å, and lies 0.7 Å off the site. At a charge of −1, it has 3 Ag at 2.32 Å, where N had 1 Se at 1.73 Å and 3 Ag at 2.15 Å (of which 1 Se is now 3.04 Å away), and lies 1.3 Å off the site.", "At a charge of −1, HSE06 leaves a force of 0.8 eV/Å, net of any in the perfect cell, on an atom, so that state might gain up to some tenths of an eV by relaxing.", "The charge 0 is stable by only 0.09 eV, which is within this method's error, so it may not be stable at all."]}, "run_times": {"this_property": ["Our DFT code, r²SCAN single point (16 atoms, 50 k-points): 12 s on 4 vCPUs (AMD EPYC).", "Our DFT code, HSE06 single point (16 atoms, 80 k-points): 56 s on 16 vCPUs (AMD EPYC).", "Our DFT code, r²SCAN single point with band energies (16 atoms, 108 k-points, bands at 4 k-points): 10 s on 4 vCPUs (AMD EPYC).", "Our DFT code, r²SCAN DFPT Γ-point phonons, permittivity and Born charges with their ground state (16 atoms, 108 k-points, further k-points of its own for the field's response): 1.9 min on 16 vCPUs (AMD EPYC).", "pydefect, finite-size charge corrections, 13 runs: 2 to 3 s each on 4 vCPUs, summing to 33 s.", "Its runs, timed or not, include those on the perfect crystal, and the semilocal search for the defect's structures."]}}